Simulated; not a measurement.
{"formula": "Li2HfTiPd2In2", "space_group": "P-4m2", "property": "relaxed structure and formation energy", "method": {"name": "r²SCAN", "program": "dft", "known_error": "On alloys and other crystals with few anions or none in our tests, it missed measured formation enthalpies by 0.05 eV per atom and volumes by 1.5% on average. Its competing phases and elements may have used any of our builds. Put on one zero, their energies agreed within 0.13 meV per atom in nine of ten, but about one magnetic run in fifty ended in another state."}, "notes": ["A learned potential took the relaxation's first steps, and DFT finished it. No distortion of lower symmetry was looked for, except any that an order of spins or orbitals brings, so the crystal may be unstable against one.", "The values with spin–orbit coupling rest on a further run, with no atom moved. All the others leave it out.", "The hull is built from a list of measured and predicted phases of these elements, in the same method. Most of those were relaxed by a learned potential and then loosely by DFT, which in a few left the potential's cell as it was.", "In our tests the cohesive energies of 22 transition metals missed by 0.4 eV per atom on average, and a compound carries its elements' errors in proportion.", "A label such as In1 counts that element's sites, in the structure's order.", "Our list of phases has no other structure of this formula, so none was compared.", "In an intermetallic compound, boride, carbide or silicide of a transition metal, the gap in r²SCAN can be too wide as well as too narrow."], "caution": "Some of these results are doubtful; see the notes after them.", "structure": {"cell": {"a": 4.527, "c": 6.411}, "sites": [["Li", "2g", 0, 0.5, 0.2626], ["Hf", "1a", 0, 0, 0], ["Ti", "1c", 0.5, 0.5, 0.5], ["Pd", "2g", 0, 0.5, 0.7454], ["In", "1b", 0.5, 0.5, 0], ["In", "1d", 0, 0, 0.5]], "relaxed_in": "r²SCAN", "before_relaxation": {"source": "a calculated one from the Open Quantum Materials Database", "space_group": "P-4m2", "cell": {"a": 4.55, "c": 6.441}, "sites": [["Li", "2g", 0, 0.5, 0.2619], ["Hf", "1a", 0, 0, 0], ["Ti", "1c", 0.5, 0.5, 0.5], ["Pd", "2g", 0, 0.5, 0.7466], ["In", "1b", 0.5, 0.5, 0], ["In", "1d", 0, 0, 0.5]]}}, "values": {"formation_energy_eV_per_atom": -0.543, "energy_above_hull_meV_per_atom": 0, "cohesive_energy_eV_per_atom": 3.94, "band_gap_eV": 0.64, "gap_is_direct": false, "least_direct_gap_eV": 0.82, "density_g_per_cm3": 8.63, "volume_Å3_per_atom": 16.42, "magnetic_order": "none", "formation_energy_with_spin_orbit_eV_per_atom": -0.546, "band_gap_with_spin_orbit_eV": 0.61, "least_direct_gap_with_spin_orbit_eV": 0.82, "dimensions_of_bonding": 3, "is_polar": false, "nearest_neighbours_Å": {"Li–In": 2.73, "Li–Ti": 2.73, "Pd–In": 2.76, "Ti–Pd": 2.76, "Hf–Pd": 2.79}, "neighbours": {"Li": "2 Ti at 2.73 Å, 4 In (2 at 2.73 and 2 at 2.82 Å), 2 Hf at 2.82 Å and 5 Pd (1 at 3.09 and 4 at 3.20 Å)", "Hf": "4 Pd at 2.79 Å, 4 Li at 2.82 Å and 6 In (4 at 3.20 and 2 at 3.21 Å)", "Ti": "4 Li at 2.73 Å, 4 Pd at 2.76 Å and 6 In (4 at 3.20 and 2 at 3.21 Å)", "Pd": "2 Ti at 2.76 Å, 4 In (2 at 2.76 and 2 at 2.79 Å), 2 Hf at 2.79 Å and 5 Li (1 at 3.09 and 4 at 3.20 Å)", "In1": "4 Pd at 2.79 Å, 4 Li at 2.82 Å, 4 Hf at 3.20 Å and 2 Ti at 3.21 Å", "In2": "4 Li at 2.73 Å, 4 Pd at 2.76 Å, 4 Ti at 3.20 Å and 2 Hf at 3.21 Å"}, "lowest_mixture_of_other_formulas": [{"formula": "LiTiPdIn", "space_group": "F-43m", "share_of_atoms": 0.5, "formation_energy_eV_per_atom": -0.516, "structure_is_from": "our own calculations"}, {"formula": "Hf2Pd2In", "space_group": "P4_2/mnm", "share_of_atoms": 0.312, "formation_energy_eV_per_atom": -0.685, "structure_is_from": "the Materials Project"}, {"formula": "Li2In", "space_group": "Cmcm", "share_of_atoms": 0.188, "formation_energy_eV_per_atom": -0.356, "structure_is_from": "the Materials Project"}], "energy_above_that_mixture_meV_per_atom": -5}, "notes_on_the_results": {"notes": ["With a gap as narrow as this crystal's, r²SCAN can put the wrong valley lowest, as it does in Ge.", "The formation energy is relative to bcc Li, hcp Hf, ω-Ti (lower in r²SCAN than its usual form), fcc Pd (ferromagnetic in r²SCAN, unlike the real metal; the moments lower that metal by about 10 meV per Pd atom) and tetragonal In.", "No moments survive from a start with parallel spins.", "The band gap is indirect, from a point near k = (0.29, 0, 0) to M. The least direct gap lies at Γ. Here k is in the reciprocal axes of the conventional cell."]}, "run_times": {"relaxation_and_ground_state": ["The learned potential PET-MAD, first guess at the structure, which DFT may not use (8 atoms): 13 s on 4 vCPUs (Intel Xeon).", "r²SCAN single point, 3 runs (8 atoms): from 13 s (96 k-points) to 27 s (64 k-points, spin-polarised) on 4 vCPUs (Intel Xeon), summing to 54 s.", "r²SCAN relaxation (8 atoms, 150 k-points, 5 steps): 20 s on 4 vCPUs (Intel Xeon).", "r²SCAN single point with band energies, 4 runs (8 atoms, 245 k-points): from 15 s (bands at 10 k-points) to 33 s (bands at 101 k-points) on 4 vCPUs (Intel Xeon), summing to 87 s.", "r²SCAN+SOC single point with band energies (8 atoms, 96 k-points, bands at 12 k-points): 33 s on 4 vCPUs (Intel Xeon).", "Together these used 14 vCPU-minutes."]}}